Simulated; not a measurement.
{"formula": "CrBr3", "space_group": "R-3", "property": "relaxed structure and ground state", "method": {"name": "r²SCAN+rVV10", "program": "dft", "in_general": "The crystal is relaxed with density functional theory in a plane-wave PAW code, using r²SCAN+rVV10, with spin. That is r²SCAN, a meta-GGA functional, with the nonlocal rVV10 term for dispersion forces. DFT starts from a learned potential's guess (PET-MAD or PET-OMat) where that lies near the starting structure, and from the starting structure too where the guess goes far. A few collinear magnetic orders are tried wherever a moment survives, and the relaxation keeps the starting symmetry unless such an order lowers it. All this is at 0 K, for perfectly ordered crystals, without zero-point energy, spin–orbit coupling or a Hubbard U.", "caveats": ["It is sometimes given in P3, a subgroup of this structure's R-3."]}, "values": {"volume_Å3_per_atom": 26.46, "density_g_per_cm3": 4.58, "formation_energy_eV_per_atom": -1.077, "cohesive_energy_eV_per_atom": 3.13, "band_gap_eV": 2.02, "least_direct_gap_eV": 2.06, "magnetic_order": "ferromagnetic", "net_spin_moment_μB_per_formula_unit": 3.0, "largest_atomic_spin_moment_μB": 2.85}, "structure": {"cell": {"a": 6.326, "c": 18.326}, "sites": [["Cr", "6c", 0, 0, 0.1664], ["Br", "18f", -0.0186, 0.3156, 0.0885]], "relaxed_in": "r²SCAN+rVV10", "starting_structure": "a measured one from the Crystallography Open Database", "before_relaxation": {"space_group": "R-3", "cell": {"a": 6.26, "c": 18.2}, "sites": [["Cr", "6c", 0, 0, 0.1667], ["Br", "18f", 0, 0.3333, 0.0887]]}}, "measured": ["Measured at an unlisted temperature: a = 6.260 Å and c = 18.200 Å (Kongelige Norske Videnskapers Selskab, Forhandlinger 5, 42, 1932; COD 1010151). Cells that old were often given in kX units, and so may be 0.2% too short. The relaxed volume is 2.8% larger. In the measured cell, the relaxed fractional coordinates put every atom within 0.12 Å of its measured place."], "notes_on_the_results": {"notes": ["Relaxed CrBr₃: space group R-3, 8 atoms in the primitive cell, 26.46 Å³ per atom, 4.58 g/cm³", "Neighbours: Cr has 6 Br (3 at 2.50 and 3 at 2.51 Å) [CrBr₆ octahedron, angles 86 to 93°]. Br has 2 Cr at 2.50 and 2.51 Å (94° apart). The shortest Cr–Cr distance is 3.65 Å.", "The strongest bonds, judged by their lengths, form layers, and the shortest contact between those is Br–Br at 3.84 Å.", "DFT ends in this structure both from the starting structure and from a learned potential's guess.", "Formation energy: −1.077 eV per atom, from antiferromagnetic bcc Cr (space group Im-3m) and solid Br₂ (space group Cmce).", "Magnetism: ferromagnetic, with a net moment of 3.00 μB per formula unit (μ₀M = 0.330 T). The moments within atomic spheres, whose radii are about 0.4 of each atom's shortest bond and so grow with it, are Cr 2.85, Br −0.04 μB.", "This is the lowest state found from ten collinear starts. On the structure relaxed from parallel spins, rougher runs with fewer k-points give the states these energies in meV per Cr, by the share of Cr–Cr pairs that are opposed: parallel, 0; none at 3.65 Å, all at 6.10 Å and all at 7.12 Å, +1.3; 1/3 at 3.65 Å, none at 6.10 Å and 4/9 at 7.12 Å, +7.1; 1/3 at 3.65 Å, none at 6.10 Å and 1/3 at 7.12 Å, +7.1; all at 3.65 Å, all at 6.10 Å and 1/3 at 7.12 Å, +16.7. With the full k-points, and relaxed only where that promised a gain, the best other state lies 1.3 meV per Cr higher. The list leaves out further states, from +7.2 up.", "Band gap (r²SCAN+rVV10): 2.02 eV, indirect, from the zone-boundary point k = (0.5, 0, 0.5) to a point near k = (0.2, 0.28, 1.08). Both edges belong to the majority spin. The least direct gap within one spin is 2.06 eV, at a point near k = (0.31, 0.17, 0.97). Here k is in the reciprocal axes of the conventional cell."]}, "run_times": {"this_calculation": ["r²SCAN+rVV10 single point, 7 runs: from 4 s (8 atoms, 32 k-points, light settings) to 8 s (8 atoms, 4×4×4 k-mesh, spin-polarised) on 4 vCPUs (AMD EPYC), summing to 41 s.", "r²SCAN+rVV10 single point, 5 runs (spin-polarised, light settings): from 3 s (16 atoms, 16 k-points) to 5 s (32 atoms, 8 k-points) on 16 vCPUs (AMD EPYC), summing to 20 s.", "r²SCAN+rVV10 relaxation, 5 runs (spin-polarised): from 4 s (8 atoms, 4×4×4 k-mesh, 2 steps) to 7 s (8 atoms, 50 k-points, 7 steps) on 16 vCPUs (AMD EPYC), summing to 26 s.", "r²SCAN+rVV10 single point with band energies, 3 runs (8 atoms, 200 k-points, spin-polarised): from 6 s (bands at 56 k-points) to 7 s (bands at 69 k-points) on 16 vCPUs (AMD EPYC), summing to 19 s.", "Together these used 20 vCPU-minutes."]}}